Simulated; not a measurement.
{"material": "amorphous Si₇₀Ba₂₀La₁₀ oxynitride with 16% N", "nominal_atomic_percent": {"Ba": 7.63, "La": 3.82, "N": 9.89, "O": 51.94, "Si": 26.71}, "how_its_cells_were_made": "The learned potential PET-MAD-S 1.6 cooled 6 melts of about 101 atoms (starting temperature 3900 to 4200 K) at 86 to 92 K/ps, with its pressure corrected to DFT's, to 45% of their starting temperature, and then to 300 K in a few ps. VASP, in r²SCAN+rVV10 without spin, then relaxed each glass's atoms and volume at 0 K. Springs kept the hot anions from pairing. So fast a quench leaves more disorder than a real glass has, and the composition may really crystallise or unmix.", "cell": "Number 4 of 6. One cell's values scatter about the glass's.", "atoms_in_the_cell": {"Ba": 8, "La": 4, "N": 10, "O": 53, "Si": 27}, "structure": {"method": "A learned potential's quench, last relaxed in r²SCAN+rVV10 by our DFT code.", "cubic_cell_side_angstrom": 11.473, "positions_angstrom": {"Ba": [[10.15, 8.08, 7.57], [3.85, 8.23, 11.28], [7.21, 10.07, 5.71], [5.21, 10.47, 2.53], [5.26, 2.6, 7.55], [2.93, 3.04, 3.58], [0.4, 4.12, 6.84], [9.4, 10.37, 1.1]], "La": [[2.3, 2.65, 11.04], [0.52, 5.62, 1.05], [1.23, 9.27, 2.55], [8.33, 3.42, 0.59]], "N": [[9.74, 0.89, 9.38], [7.68, 5.25, 3.79], [8.0, 2.06, 4.51], [10.09, 4.3, 2.39], [8.52, 3.59, 9.48], [0.96, 0.65, 10.66], [6.45, 7.81, 7.07], [5.5, 6.44, 2.39], [5.19, 8.26, 4.58], [9.64, 1.65, 2.06]], "O": [[0.73, 1.01, 5.93], [6.23, 8.07, 9.71], [9.34, 2.43, 7.07], [5.81, 3.87, 1.61], [1.75, 8.9, 7.42], [1.34, 4.74, 4.51], [5.64, 0.9, 5.43], [1.28, 7.04, 10.71], [5.71, 1.59, 2.88], [3.99, 1.97, 1.05], [6.73, 1.79, 0.45], [4.28, 3.6, 9.77], [5.52, 5.74, 5.62], [8.1, 6.43, 8.83], [2.53, 11.42, 7.67], [3.79, 7.26, 6.81], [0.16, 10.66, 8.5], [2.78, 2.48, 6.75], [7.73, 10.43, 10.2], [5.73, 5.59, 8.68], [9.48, 5.57, 10.81], [6.21, 9.32, 0.52], [7.99, 7.87, 3.04], [1.31, 4.52, 9.98], [1.25, 11.28, 3.67], [1.42, 7.2, 5.53], [2.77, 10.56, 0.84], [10.12, 0.41, 4.46], [0.35, 9.78, 0.43], [8.71, 10.2, 7.81], [10.05, 6.5, 4.04], [9.17, 8.53, 5.38], [0.64, 3.09, 1.27], [5.31, 5.64, 11.27], [5.62, 3.43, 4.6], [9.78, 4.07, 5.1], [0.29, 2.28, 3.7], [3.3, 4.88, 1.38], [10.31, 5.43, 8.22], [1.15, 6.89, 2.89], [8.45, 8.13, 11.08], [2.25, 9.87, 9.87], [10.32, 7.2, 1.15], [3.39, 6.23, 4.03], [3.43, 6.13, 9.63], [10.41, 9.07, 3.11], [7.89, 11.22, 3.14], [0.72, 1.78, 8.33], [7.87, 6.02, 1.2], [1.51, 6.4, 8.0], [7.43, 4.02, 6.24], [3.56, 8.37, 2.41], [7.5, 1.11, 8.49]], "Si": [[9.05, 6.8, 0.34], [9.46, 8.04, 3.89], [8.81, 2.18, 8.64], [4.39, 7.39, 3.4], [5.27, 7.35, 6.0], [8.67, 3.06, 5.73], [9.1, 5.17, 9.21], [4.87, 5.21, 1.33], [1.79, 6.01, 9.61], [7.19, 6.49, 2.66], [2.22, 7.43, 6.92], [1.72, 10.19, 8.38], [1.55, 10.65, 11.26], [8.43, 11.24, 8.95], [10.9, 2.78, 2.35], [8.91, 0.95, 3.46], [5.52, 2.25, 1.37], [1.77, 6.23, 4.21], [6.57, 4.73, 5.0], [4.69, 5.14, 9.84], [9.45, 5.02, 3.76], [11.44, 0.65, 9.31], [7.09, 8.99, 10.73], [6.28, 1.9, 4.38], [0.23, 0.78, 4.4], [6.61, 6.99, 8.48], [1.78, 1.3, 7.12]]}}, "density": {"method": "The volume that VASP's r²SCAN+rVV10 gave after the learned potential's quench.", "known_error": "It was 4% from the measured density (root mean square) in 45 oxide glasses and dense films.", "g_per_cm3": 3.74}, "thermal_conductivity": {"method": "Calculated by the harmonic theory of Allen and Feldman, in r²SCAN+rVV10 without spin, by our plane-wave PAW DFT code. That relaxed the cell's atoms again at its volume, to 0.003 eV/Å, and found its force constants by perturbation theory, at 500 eV and Γ. They were interpolated to 4×4×4 wavevectors, with the long-ranged forces of the Born charges. A mode's diffusivity sums its couplings to the others by the heat flux, and we gave that sum's delta function a Gaussian's standard deviation of 1.3 meV, which is four spacings of the lower half of the modes. The modes have Bose–Einstein statistics, and the structure is frozen at every temperature. Anharmonicity, the long free paths of sound waves, any electrons' heat and a film's interfaces are left out.", "known_error": "It usually reads low, and it failed its check on films. For about 55 bulk oxide glasses at room temperature, it gave a median 0.8 of the measured value, and 0.65 to 1.1 for eight in ten. About a quarter of those were measured as diffusivities, which we multiplied by our own heat capacities. For 19 oxide and nitride films the median was 0.8 too, but that range was 0.5 to 1.6, and it predicted the changes between one laboratory's films no better than assuming none. In–Zn and In–Ga–Zn oxides read 0.45 to 0.75, and no oxide of Hf or Zr could be checked. Other temperatures are nearly unchecked, and the cold values can be much lower still, as Si₃N₄'s was at 100 K.", "at_300_k_w_per_m_k": 0.604, "along_x_y_and_z_at_300_k_w_per_m_k": [0.515, 0.603, 0.695], "by_temperature_w_per_m_k": {"100 K": 0.325, "150 K": 0.431, "200 K": 0.506, "250 K": 0.562, "300 K": 0.604, "400 K": 0.664, "500 K": 0.701, "600 K": 0.725}}, "dielectric_response": {"method": "Perturbation theory in r²SCAN+rVV10 by our DFT code, on a shifted 2×2×2 mesh, with the ions' part from the harmonic modes at Γ. One soft mode can dominate that part in a cell.", "known_error": "These weren't themselves checked against measurements. In 356 oxide cells both constants were a median 2% above those of a method in VASP, whose static constant erred by about 25% against measured oxides. That one was 1.6 to 1.8 times too high for five of nine films with much La or Zr, and only 0.4 to 0.6 of the four highest measured constants, those of Nb₂O₅, SrTa₂O₆, LaLuO₃ and a bismuth borate.", "electronic_dielectric_constant": 2.9, "static_dielectric_constant": 9.04, "mean_born_charges_e": {"Ba": 2.69, "La": 3.8, "N": -2.2, "O": -1.88, "Si": 3.13}}, "run_times": ["r²SCAN+rVV10 relaxation, perturbation theory with a field and Allen–Feldman sums in our DFT code (102 atoms): 571 s on 16 vCPUs (AMD EPYC)."]}